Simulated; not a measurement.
{"material": "amorphous Ta₈₀Ni₂₀", "nominal_atomic_percent": {"Ni": 20.0, "Ta": 80.0}, "how_its_cells_were_made": "The learned potential PET-MAD-S 1.6 cooled 6 melts of about 100 atoms (starting temperature 2600 to 2800 K) at 21 to 63 K/ps, with its pressure corrected to DFT's, to 45% of their starting temperature, and then to 300 K in a few ps. VASP, in r²SCAN at one k-point, without spin, then relaxed each glass's atoms and volume at 0 K. So fast a quench leaves more disorder than a real glass has, and the composition may really crystallise or unmix.", "cell": "Number 5 of 6. One cell's values scatter about the glass's.", "atoms_in_the_cell": {"Ni": 20, "Ta": 80}, "structure": {"method": "A learned potential's quench, relaxed in r²SCAN by VASP.", "cubic_cell_side_angstrom": 11.917, "positions_angstrom": {"Ni": [[7.46, 7.17, 10.82], [6.64, 10.46, 4.53], [4.74, 7.73, 6.01], [6.08, 8.99, 11.29], [10.0, 9.9, 5.86], [8.0, 2.47, 2.79], [4.55, 11.58, 3.75], [0.38, 2.29, 4.5], [8.1, 0.94, 4.7], [2.88, 8.62, 10.27], [4.27, 5.29, 8.38], [8.0, 6.0, 5.08], [2.9, 5.86, 6.38], [8.59, 6.5, 1.01], [6.23, 9.91, 1.99], [6.93, 4.84, 0.07], [9.9, 3.1, 4.34], [3.09, 2.73, 2.26], [4.88, 3.83, 10.9], [9.9, 5.1, 6.14]], "Ta": [[2.97, 1.72, 4.65], [6.34, 11.58, 11.57], [4.19, 1.24, 10.35], [9.41, 3.35, 0.79], [6.1, 0.25, 8.57], [11.48, 6.58, 9.95], [2.86, 3.59, 9.51], [4.66, 4.71, 1.47], [0.07, 3.81, 11.02], [10.86, 2.54, 6.78], [11.6, 1.32, 0.26], [11.43, 4.47, 8.35], [9.84, 8.28, 10.97], [9.92, 5.36, 3.29], [0.65, 8.92, 9.27], [6.07, 7.22, 1.29], [0.28, 6.85, 7.08], [6.88, 0.28, 2.57], [2.66, 4.68, 3.72], [0.25, 3.51, 2.16], [7.35, 2.45, 10.29], [2.11, 9.63, 2.5], [7.49, 8.4, 6.17], [9.99, 9.04, 8.15], [10.91, 11.72, 7.99], [9.19, 5.04, 10.55], [11.29, 10.64, 1.32], [7.3, 9.35, 9.07], [9.01, 10.37, 3.46], [2.9, 8.4, 7.52], [5.36, 7.68, 8.8], [10.27, 7.61, 5.02], [8.63, 11.53, 9.74], [8.49, 4.01, 8.01], [10.39, 0.34, 5.31], [2.27, 7.66, 4.8], [7.32, 4.84, 2.56], [4.04, 9.35, 0.63], [5.73, 0.95, 5.69], [2.08, 6.23, 9.23], [3.53, 1.25, 7.51], [4.06, 0.25, 1.45], [0.16, 4.8, 5.04], [0.5, 9.58, 6.52], [10.08, 2.12, 9.8], [2.29, 2.23, 0.13], [6.08, 2.33, 0.77], [6.53, 5.29, 9.59], [8.85, 0.58, 0.49], [2.82, 10.62, 5.27], [8.82, 6.66, 8.13], [5.24, 6.01, 4.08], [4.8, 8.9, 3.72], [0.97, 1.56, 9.33], [1.31, 0.57, 2.55], [7.72, 7.83, 3.38], [1.95, 5.22, 0.5], [2.14, 11.04, 8.49], [5.72, 2.98, 8.07], [7.42, 3.46, 5.33], [1.89, 11.21, 11.67], [11.88, 10.1, 3.94], [4.41, 3.78, 5.89], [4.47, 10.27, 9.72], [5.33, 2.77, 3.43], [10.31, 8.17, 2.13], [11.21, 11.0, 10.56], [7.97, 10.98, 6.73], [5.17, 10.1, 6.94], [3.28, 7.06, 2.13], [8.31, 1.51, 7.48], [1.08, 8.16, 0.19], [11.03, 5.84, 0.72], [4.14, 6.57, 11.19], [1.05, 0.57, 6.3], [0.59, 6.65, 2.88], [8.31, 9.67, 0.66], [1.77, 3.53, 6.86], [6.28, 5.79, 6.78], [10.32, 1.19, 2.78]]}}, "density": {"method": "The volume that VASP's r²SCAN gave after the learned potential's quench.", "known_error": "Against 31 measured amorphous metals it was 3% high on average, and its root-mean-square error in a change was 9%.", "g_per_cm3": 15.4}, "resistivity": {"method": "Calculated by the Kubo–Greenwood formula, in r²SCAN without spin, by our plane-wave PAW DFT code, at 500 eV on a shifted 3×3×3 mesh. The formula's delta function is broadened to a half-width of 0.1 eV at 1/e of its height. The conductivity is averaged over the axes. The structure is VASP's relaxed one, with no thermal motion, so the temperature enters only by the Fermi function. Spin–orbit coupling, localisation beyond the cell, and a real sample's impurities, voids and surfaces are left out.", "known_error": "It narrowly missed our bar on 93 measured amorphous metals with under 40% of Mn, Fe and Co. It was about 10% low on average, and the root-mean-square error of the logarithm was 26% (32% among films), against 53% for one constant. By a split made afterwards, the 71 that are based on transition metals give 21% against 28%, with 83% of clearly different pairs in the right order, where our bar is 85%. All ten that measure over 300 µΩ cm came out at 0.4 to 0.7 of that. Only one of the 93 held nitrogen, and none was a boride or phosphide of an early transition metal.", "cautions": ["Some of these results are doubtful; see the notes after them."], "at_300_k_microohm_cm": 151.0, "at_other_broadenings_microohm_cm": {"0.05 eV": 152.0, "0.2 eV": 148.0, "0.4 eV": 143.0}, "notes_on_the_results": {"cautions": ["In this cell, Bragg reflections are stronger than in most of our glasses, and such partial order can lower the resistivity.", "Among the checked alloys that were calculated at 100 to 200 µΩ cm, one constant did as well as this method (22%), so a small difference from another such alloy may not be real."]}}, "density_of_states": {"method": "Our sums over the same levels, in r²SCAN without spin, by our plane-wave PAW DFT code, each broadened by exp(−x²/s²) with s = 0.15 eV, and counting both spins.", "known_error": "It wasn't checked against measurements. A measured Sommerfeld coefficient is larger than the bare one, by the electrons' coupling to vibrations and spins.", "at_the_fermi_level_per_ev_and_atom": 0.81}, "run_times": ["r²SCAN ground state and Kubo–Greenwood sums in our DFT code (100 atoms): 389 s on 16 vCPUs (AMD EPYC)."]}